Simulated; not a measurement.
{"formula": "CaNi2Al3", "space_group": "P6/mmm", "property": "orbital make-up of the electronic states", "method": {"name": "r²SCAN, with Löwdin's projections of the states", "program": "our DFT code", "known_error": "In our tests on 61 crystals, our DFT code and VASP agreed within 0.05 eV on a centre and 1 point on a share nine times in ten, but another choice of orbitals often changes a share by 10 to 60% of itself, and typically moves a centre by 0.1 eV, or by 0.3 for an early metal's d and 0.7 for a metal's p."}, "notes": ["Our DFT code projects the states on free atoms' orbitals, made orthogonal by Löwdin's method, and our own script averages over energy, so counts and shares are approximate.", "A shell's centre is the mean energy of the middle 80% of its filled states, over all its element's atoms, and its marks are the means around their 10% and 90% points. Its count includes its share of the bonds, so a formally empty shell has one too.", "Energies are from the Fermi level, and states are counted down to −12 eV, or −17 for Al 3p. A shell may have gaps between its marks, so its centre is a mean and needn't be a level. Weight in a distant band can pull a mark far out, and the centre too.", "Densities of states are of both spins, and are converged to about 5%, except beside narrow peaks and in dips. Those at the Fermi level are averaged over about 0.1 eV, so beside a steep edge they take in its tail.", "The rest of the states lies in shells that aren't named, such as most elements' outer s, or in no orbital, as between the atoms. Most metals' empty p shells aren't projected on, so their neighbours' counts and shares take in part of that weight.", "The empty d shell of Ca is projected on for the shares, and not for the counts.", "The d shell of Ca is wide enough to take in part of the neighbours' states, so its weight at the Fermi level can be too high."], "caution": "The crystal's structure or ground state is in some doubt; see the notes after the results.", "structure": {"cell": {"a": 5.351, "c": 3.9}, "sites": [["Ca", "1a", 0, 0, 0], ["Ni", "2c", "1/3", "2/3", 0], ["Al", "3g", 0.5, 0, 0.5]], "relaxed_in": "r²SCAN", "starting_structure": "a calculated one from the Alexandria database"}, "values": {"filled_shells": {"Ni 3d": {"electrons_per_atom": 9.0, "centre_eV": -1.95, "lower_mark_eV": -3.0, "upper_mark_eV": -0.9}, "Al 3p": {"electrons_per_atom": 2.6, "centre_eV": -3.27, "lower_mark_eV": -7.2, "upper_mark_eV": -0.5}}, "states_at_the_fermi_level_per_eV_per_atom": 0.63, "mean_states_per_eV_per_atom_in_ranges_from_the_fermi_level": {"−1.5 to 0 eV": 0.82, "−0.3 to 0 eV": 0.6, "0 to 0.3 eV": 0.53, "0 to 1.5 eV": 0.33}, "shares_at_the_fermi_level_percent": {"Al 3p": 39, "Ni 3d": 37, "Ca 3d": 15, "the rest": 9}, "states_at_the_fermi_level_per_eV_per_atom_of_its_element": {"Ca 3d": 0.56, "Ni 3d": 0.69, "Al 3p": 0.49}}, "ground_state": {"method": "r²SCAN", "program": "our DFT code", "energy_above_hull_meV_per_atom": 80, "magnetic_order": "none"}, "notes_on_the_results": {"notes": ["Within 1.5 eV of the Fermi level the density of states, per eV and atom and averaged over about 0.1 eV, is highest (1.46) at −1.15 eV. It stays above half of that from −2.83 to −0.93 eV, which reaches beyond those 1.5 eV. Within 1.5 eV of the Fermi level it is lowest (0.19) at +1.10 eV.", "The remaining notes are on the crystal's structure and ground state.", "Another structure of this formula, one built by analogy with a form of CaNi₂Ga₃, in space group Cmcm, lies 62 meV per atom below the crystal."]}, "run_times": {"this_property": ["Our DFT code, r²SCAN single point with density of states, 2 runs (6 atoms, 576 k-points, 3,332-point k-mesh for the density of states): 17 to 24 s each on 4 vCPUs (Intel Xeon).", "Of these, the runs added for the analysis of the shells (methods run: r²SCAN) used 68 vCPU-seconds.", "Of these, the runs added for the analysis of the Fermi level (methods run: r²SCAN) used 96 vCPU-seconds.", "A calculation may also rest on runs that weren't added for it."]}}